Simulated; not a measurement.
{"material": "amorphous As₄₉Se₅₁", "family": "selector and phase-change alloys", "design": {"base": "Se", "second": "As", "second_percent": 49, "third": null, "third_percent": 0, "fourth": null, "fourth_percent": 0}, "nominal_atomic_percent": {"As": 49.0, "Se": 51.0}, "method": "One cell of this glass, which learned potentials quenched from the melt and DFT then relaxed. One cell's values scatter about the glass's. The melts were cooled under a load, which was chosen to bring six trial glasses near their measured densities. So fast a quench leaves more disorder than a real glass has, and the composition may really crystallise or unmix. VASP then calculated the cells in r²SCAN+rVV10 at one k-point, without spin. A cell counts as relaxed if no force is over 0.15 eV/Å. A learned potential proposes how the ions follow a strain or a field, and directions in which it slides are pinned. That can leave one cell's modulus a fifth too high. The moduli are Voigt's averages, an upper bound. Neighbours are counted within 0.4 Å of the sum of their covalent radii but not across four-membered rings, and their means are over the atoms. The mean bond length averages each kind of bond's median. The formation energy is from the elements' crystals and molecules, whose runs had their own cutoff and k-meshes, with no correction. The electrons' responses are plain r²SCAN's. The spectrum is of independent electrons on a finer mesh, with the empty bands raised by HSE06's shift. Tauc's line is fitted where α is 100,000 to 400,000 per cm. The index is at 1550 nm, from that spectrum alone. The index leaves out the defects' absorption, below the Tauc gap or under 0.25 eV in r²SCAN. A nearly gapless cell's index can be a fifth from the others'.", "check_against_measurements": {"summary": "Against measurements on chalcogenide films and glasses, this method's mean error, and its root-mean-square error in a change, were: density 3% low and 4% (32 cases, and 1 with no value); Young's modulus 14% low and 20% (32 cases); index 7% high and 11% (18 cases); dielectric constant κ 4% high and 24% (8 cases, and 2 with no value); Tauc gap 22% low and 29% (27 cases). Over amorphous materials of all sorts, they were 1% high and 2% for 50 bond lengths, and 1% high and 13% for 53 coordination numbers. Between like materials the Tauc gap did no better than predicting no change. There were too few cases to judge dielectric constant κ. No formation energy or thermal conductivity was compared.", "properties": {"density": {"bar": "met", "least_change_taken_as_resolved": "10%"}, "Young's modulus": {"bar": "missed, with an error in a change of 20%, against a bar of 13% and 44% for predicting no change", "least_change_taken_as_resolved": "22%"}, "refractive index": {"bar": "missed, with an error in a change of 11%, against a bar of 3.5% and 22% for predicting no change", "least_change_taken_as_resolved": "13%"}, "mean bond length": {"bar": "missed, with an error in a change of 2.7% among films, against a bar of 2% and 22% for predicting no change", "least_change_taken_as_resolved": "4%"}, "mean coordination number": {"bar": "missed, with an error in a change of 13% (15% among films), against a bar of 10% and 69% for predicting no change", "least_change_taken_as_resolved": "17%"}}, "failed": {"Tauc gap, between like materials": "an error in a change of 29%, against a bar of 9% and 24% for predicting no change"}}, "atoms_in_the_cell": {"As": 50, "Se": 52}, "density_g_per_cm3": 4.505, "youngs_modulus_gpa": 18.552, "mean_coordination": 2.49, "mean_bond_length_angstrom": 2.442, "formation_energy_ev_per_atom": -0.026, "static_dielectric_constant": 11.279, "refractive_index": 2.973, "tauc_gap_ev": 1.41, "bulk_modulus_gpa": 15.525, "shear_modulus_gpa": 7.131, "electronic_dielectric_constant": 8.316, "hse06_gap_between_levels_at_gamma_ev": 1.566, "failures": [], "structure_from_the_learned_potential": {"cubic_cell_side_angstrom": 14.196, "positions_angstrom": {"As": [[0.159, 13.745, 0.665], [7.845, 13.264, 0.462], [1.59, 6.322, 3.878], [0.821, 4.671, 0.456], [7.586, 11.248, 1.946], [1.561, 10.52, 9.792], [10.079, 1.299, 2.946], [2.376, 0.976, 8.269], [1.272, 11.584, 3.456], [3.893, 7.378, 0.618], [9.402, 9.617, 5.384], [3.66, 9.725, 1.466], [9.578, 8.693, 14.125], [6.886, 9.869, 11.981], [4.168, 4.159, 9.217], [4.109, 10.626, 4.968], [9.296, 1.843, 8.461], [2.616, 12.916, 12.331], [8.558, 2.863, 1.695], [7.221, 5.905, 8.501], [6.275, 9.637, 8.747], [7.029, 13.48, 11.229], [13.013, 7.87, 0.892], [3.911, 4.038, 6.74], [13.485, 7.229, 4.263], [13.392, 11.182, 9.518], [6.584, 10.409, 5.418], [13.271, 2.278, 7.884], [12.264, 11.488, 5.06], [13.004, 12.383, 11.636], [1.502, 4.635, 6.703], [1.936, 10.539, 12.244], [3.492, 3.271, 2.089], [12.428, 7.33, 7.624], [1.072, 2.918, 11.116], [11.957, 13.884, 5.671], [12.722, 2.565, 1.54], [6.98, 12.47, 4.033], [10.743, 9.434, 3.316], [8.527, 5.367, 13.296], [6.399, 3.997, 4.363], [13.141, 13.974, 7.809], [6.717, 3.243, 11.369], [9.742, 13.191, 6.654], [10.825, 10.873, 0.247], [13.696, 7.617, 10.88], [9.273, 7.117, 5.739], [6.193, 7.471, 12.378], [9.986, 11.599, 2.42], [5.429, 0.684, 9.918]], "Se": [[3.875, 1.665, 6.52], [6.927, 7.04, 6.255], [1.322, 8.211, 9.384], [0.671, 1.501, 1.97], [6.802, 11.626, 7.477], [11.19, 10.266, 6.861], [10.101, 3.787, 0.156], [1.878, 4.851, 9.885], [8.284, 9.406, 10.061], [0.899, 7.046, 14.096], [0.288, 10.73, 5.521], [1.219, 4.005, 4.341], [12.439, 6.092, 2.402], [8.941, 4.731, 11.07], [4.584, 12.622, 3.742], [6.455, 4.135, 13.572], [3.809, 7.536, 12.416], [10.056, 7.086, 8.0], [3.057, 4.061, 14.025], [11.354, 0.618, 1.001], [2.473, 13.145, 0.566], [13.015, 2.395, 10.259], [0.635, 13.953, 11.46], [11.418, 7.293, 13.372], [12.76, 5.865, 9.528], [5.084, 10.689, 10.592], [11.825, 2.742, 3.763], [11.111, 2.984, 7.209], [6.282, 7.849, 0.556], [12.61, 5.67, 5.843], [1.164, 13.74, 6.798], [10.208, 13.732, 8.937], [8.328, 0.986, 6.428], [4.92, 6.45, 9.198], [3.728, 13.37, 9.154], [13.958, 10.813, 13.155], [5.031, 5.044, 2.678], [4.438, 1.811, 11.747], [6.053, 1.646, 3.688], [13.776, 3.995, 12.703], [5.877, 12.96, 13.317], [2.202, 6.911, 6.146], [8.236, 1.305, 11.731], [12.091, 9.307, 10.191], [8.589, 4.49, 3.472], [7.023, 3.659, 7.916], [9.162, 7.988, 2.18], [13.424, 12.363, 2.46], [9.451, 12.266, 13.11], [5.132, 1.578, 1.533], [4.71, 8.842, 3.441], [1.374, 9.533, 2.197]]}}, "structure_relaxed_by_dft": {"cubic_cell_side_angstrom": 14.252, "positions_angstrom": {"As": [[0.035, 13.891, 0.574], [7.936, 13.405, 0.349], [1.982, 6.488, 3.678], [0.717, 4.79, 0.539], [7.679, 11.368, 1.797], [1.786, 10.129, 9.832], [9.947, 1.324, 2.959], [2.272, 0.803, 8.717], [1.307, 11.623, 3.27], [4.063, 7.337, 0.444], [9.519, 9.793, 5.376], [3.742, 9.691, 1.301], [9.546, 8.807, 14.199], [7.023, 9.653, 11.773], [3.919, 4.041, 10.62], [4.142, 10.784, 4.723], [9.282, 1.75, 8.328], [2.606, 12.747, 12.249], [8.319, 3.002, 1.999], [7.169, 6.139, 8.518], [6.19, 9.819, 8.507], [7.073, 13.405, 11.105], [13.023, 7.937, 0.871], [4.115, 4.191, 8.12], [13.858, 7.295, 4.142], [13.702, 10.846, 9.36], [6.622, 10.694, 5.27], [13.322, 2.073, 8.349], [12.384, 11.627, 5.027], [13.084, 12.043, 11.422], [1.431, 5.358, 6.701], [1.997, 10.344, 12.321], [3.404, 3.331, 1.832], [12.561, 7.374, 7.696], [0.553, 2.654, 11.791], [12.155, 14.005, 5.757], [12.613, 2.728, 1.674], [6.99, 12.705, 3.801], [10.804, 9.574, 3.268], [8.528, 5.37, 13.36], [5.758, 4.039, 4.405], [13.14, 13.849, 8.001], [7.445, 3.081, 11.196], [9.826, 13.265, 6.469], [10.891, 10.937, 0.208], [13.773, 7.27, 10.91], [9.321, 7.29, 5.584], [6.196, 7.281, 11.98], [10.06, 11.747, 2.355], [5.582, 0.621, 9.679]], "Se": [[3.417, 2.124, 7.047], [7.011, 7.329, 6.367], [1.446, 7.799, 9.513], [0.532, 1.528, 1.967], [6.869, 11.885, 7.352], [11.356, 10.359, 6.866], [9.866, 4.479, 0.959], [1.517, 4.164, 10.16], [8.245, 9.301, 9.691], [0.836, 7.098, 14.092], [0.361, 10.863, 5.379], [1.914, 4.239, 4.64], [12.551, 6.167, 2.451], [9.483, 4.368, 11.344], [4.588, 12.684, 3.354], [6.636, 3.868, 13.333], [3.837, 7.485, 12.279], [10.225, 6.882, 7.766], [2.854, 4.133, 13.847], [11.217, 0.911, 0.909], [2.344, 13.255, 0.382], [12.699, 2.086, 10.664], [0.605, 13.687, 11.33], [11.358, 7.337, 13.48], [12.785, 5.658, 9.409], [5.245, 10.781, 10.584], [11.62, 2.802, 3.891], [11.28, 2.893, 7.452], [6.418, 7.669, 0.273], [13.276, 5.65, 5.832], [1.168, 13.681, 7.096], [10.023, 13.773, 8.859], [8.518, 1.031, 6.14], [5.116, 6.968, 9.328], [3.9, 13.292, 9.012], [14.003, 10.59, 13.06], [5.129, 4.974, 2.299], [4.382, 1.766, 11.439], [5.135, 1.697, 3.922], [13.379, 4.088, 13.081], [5.92, 13.085, 13.244], [2.448, 7.38, 5.884], [8.586, 0.992, 11.709], [12.281, 9.018, 10.028], [8.143, 4.159, 4.111], [6.477, 3.882, 7.832], [9.13, 8.159, 2.224], [13.465, 12.351, 2.304], [9.612, 12.426, 13.111], [4.962, 1.508, 1.583], [4.845, 8.933, 3.306], [1.446, 9.496, 2.092]]}}, "run_times": ["melt and quench on a learned NEP in LAMMPS, and an anneal on PET-MAD-S 1.6, 6 runs (98 to 102 atoms): 690 to 1,155 s each on 4 vCPUs (AMD EPYC).", "r²SCAN+rVV10 relaxation in VASP, 6 runs (98 to 102 atoms): 439 to 1,670 s each on 16 vCPUs (AMD EPYC, Intel Xeon).", "r²SCAN response to a field in VASP, 4 runs (98 to 102 atoms): 1,328 to 3,467 s each on 16 vCPUs (AMD EPYC).", "r²SCAN+rVV10 force constants in VASP, 4 runs (98 to 102 atoms): 417 to 703 s each on 16 vCPUs (AMD EPYC, Intel Xeon).", "r²SCAN+rVV10 elastic constants in VASP, 6 runs (98 to 102 atoms): 652 to 1,310 s each on 16 vCPUs (AMD EPYC, Intel Xeon).", "HSE06 levels in VASP, 4 runs (98 to 102 atoms): 167 to 212 s each on 16 vCPUs (AMD EPYC, Intel Xeon).", "r²SCAN optical spectrum in VASP, 4 runs (98 to 102 atoms): 366 to 846 s each on 16 vCPUs (AMD EPYC, Intel Xeon)."]}